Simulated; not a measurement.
{"formula": "CaMgB2O5", "space_group": "P2_1/c", "property": "Bader charges", "method": {"name": "r²SCAN, with Bader's analysis of the density", "program": "our DFT code", "known_error": "In our tests on over 100 crystals, our DFT code's and VASP's mean charges of an element differed by 0.01 e in the median, and by about 0.3 e at most, in perchlorates, where our DFT code's match a calculation with all the electrons."}, "notes": ["A Bader charge is not an oxidation state: in a salt it's usually smaller, and in an alloy it also counts how the atoms share the space.", "Our own script averages the atoms' charges, and gives any maximum of the density on a bond between two like atoms of a non-metal or metalloid to those atoms.", "The remaining notes are on the crystal's structure and ground state.", "The gap in r²SCAN is typically 20 to 30% too narrow, by our tests."], "structure": {"cell": {"a": 12.314, "b": 11.057, "c": 5.485, "beta": 101.57}, "sites": [["Ca", "4e", 0.0904, 0.127, 0.1541], ["Ca", "4e", 0.4067, 0.6185, 0.3708], ["Mg", "4e", 0.2376, 0.6277, 0.748], ["Mg", "4e", 0.2638, 0.1275, 0.7539], ["B", "4e", 0.011, 0.6199, 0.8525], ["B", "4e", 0.174, 0.6246, 0.2019], ["B", "4e", 0.3271, 0.1171, 0.2894], ["B", "4e", 0.4909, 0.1243, 0.6267], ["O", "4e", 0.0582, 0.6287, 0.1098], ["O", "4e", 0.07, 0.5827, 0.6836], ["O", "4e", 0.0957, 0.1578, 0.7143], ["O", "4e", 0.2186, 0.6984, 0.394], ["O", "4e", 0.2394, 0.5495, 0.0966], ["O", "4e", 0.2689, 0.1964, 0.4038], ["O", "4e", 0.2741, 0.0442, 0.1017], ["O", "4e", 0.4044, 0.6684, 0.8157], ["O", "4e", 0.4328, 0.094, 0.8032], ["O", "4e", 0.4428, 0.1106, 0.37]], "relaxed_in": "r²SCAN", "starting_structure": "a measured one from the Crystallography Open Database"}, "values": {"mean_charges_e": {"Ca": 1.64, "Mg": 1.77, "B": 2.42, "O": -1.65}, "mean_basin_volumes_Å3": {"Ca": 11.7, "Mg": 4.6, "B": 1.5, "O": 14.4}}, "ground_state": {"method": "r²SCAN", "program": "our DFT code", "energy_above_hull_meV_per_atom": 0, "magnetic_order": "none"}, "run_times": {"this_property": ["Our DFT code, r²SCAN single point with Bader charges (72 atoms, 56 k-points): 55 s on 16 vCPUs (AMD EPYC)."]}}